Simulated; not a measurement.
{"formula": "K2Gd2Sb2Se9", "space_group": "C2/m", "property": "Mössbauer parameters", "of": {"nucleus": "155Gd"}, "method": {"name": "r²SCAN+rVV10", "program": "dft", "known_error": "In our tests its isomer shifts missed 17 measured ones by 0.02 mm/s on average, of a range of 0.7."}, "notes": ["The parameters are for atoms at rest. Velocities are for the γ ray of 86.5 keV. The coupling is eQVzz, for the ground level's tabulated quadrupole moment Q of +1270 mb (Stone, IAEA, INDC(NDS)-0833, 2021). A site's number counts its element's sites in the structure's order.", "The isomer shift is against a source in SmPd₃, from the density at the nucleus by a straight line that is fitted to the measured shifts of 17 sites. Thirteen of those sites are in closely related silicides, and none is in an oxide. In our tests on three metals, Vzz was 0.4 to 1.6 times the measured one.", "Spin–orbit coupling is left out, which can move the gradients at and beside Gd and Sb. In our tests it moved some heavy elements' by next to nothing, and Bi's in Bi₂Se₃ by over half.", "The gradients are those of the magnetic state, whose order, uneven filling of the orbitals or slight distortion can give a site a gradient or an asymmetry that the structure's symmetry forbids.", "The remaining notes are on the crystal's structure and ground state.", "Without spin–orbit coupling, a narrow gap in r²SCAN+rVV10 of a compound of Sb, Te, Hg or Tl can be too wide as well as too narrow.", "r²SCAN+rVV10 can choose the wrong magnetic order, or give one to a crystal that really has none."], "structure": {"cell": {"a": 22.82, "b": 8.374, "c": 20.846, "beta": 123.08}, "sites": [["K", "8j", 0.113, 0.2503, 0.4425], ["K", "8j", 0.1711, 0.2477, 0.058], ["Gd", "8j", 0.0898, 0.2507, 0.7984], ["Gd", "8j", 0.2084, 0.2508, 0.2985], ["Sb", "4i", 0.0312, 0, 0.1081], ["Sb", "4i", 0.0757, 0, 0.6086], ["Sb", "4i", 0.4022, 0, 0.3648], ["Sb", "4i", 0.4611, 0, 0.8644], ["Se", "4g", 0, 0.2282, 0], ["Se", "4h", 0, 0.228, 0.5], ["Se", "4i", 0.0091, 0, 0.679], ["Se", "4i", 0.1082, 0, 0.9073], ["Se", "4i", 0.1675, 0, 0.178], ["Se", "4i", 0.1776, 0, 0.3739], ["Se", "4i", 0.1959, 0, 0.8756], ["Se", "4i", 0.1981, 0, 0.5906], ["Se", "4i", 0.2979, 0, 0.4123], ["Se", "4i", 0.3056, 0, 0.1234], ["Se", "4i", 0.3166, 0, 0.6213], ["Se", "4i", 0.3289, 0, 0.8188], ["Se", "4i", 0.3876, 0, 0.0851], ["Se", "4i", 0.4888, 0, 0.32], ["Se", "8j", 0.0528, 0.2574, 0.2214], ["Se", "8j", 0.1688, 0.2571, 0.7214]], "relaxed_in": "r²SCAN+rVV10", "starting_structure": "a measured one from the Crystallography Open Database"}, "values": {"sites": {"Gd1": {"isomer_shift_mm_per_s": 0.63, "quadrupole_coupling_mm_per_s": 2.09, "Vzz_1e21_V_per_m2": 4.74, "asymmetry": 0.42, "Vzz_axis": "at 54° to its shortest bond (to Se)"}, "Gd2": {"isomer_shift_mm_per_s": 0.63, "quadrupole_coupling_mm_per_s": 1.85, "Vzz_1e21_V_per_m2": 4.21, "asymmetry": 0.28, "Vzz_axis": "at 63° to its shortest bond (to Se)"}}, "mean_isomer_shift_mm_per_s": 0.63}, "ground_state": {"method": "r²SCAN+rVV10", "program": "dft", "energy_above_hull_meV_per_atom": 0, "magnetic_order": "ferrimagnetic"}, "notes_on_the_results": {"notes": ["No hyperfine field is given, since in our tests at Eu and Gd its contact part was 3 to 8 times the whole measured field.", "The remaining notes are on the crystal's structure and ground state.", "Its opposed Gd moments are equal, as in an antiferromagnet, and it counts as ferrimagnetic only because no symmetry relates their sites."]}, "run_times": {"this_property": ["r²SCAN+rVV10 single point with electric field gradients (60 atoms, 36 k-points, spin-polarised): 12 min on 16 vCPUs (Intel Xeon)."]}}